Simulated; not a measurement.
{"formula": "CsHo2Ag3Te5", "space_group": "Cmcm", "property": "effective masses", "method": {"name": "r²SCAN+rVV10 without spin–orbit coupling or phonons, as the bare bands' conductivity masses, averaged over each edge's carriers at 300 K", "program": "Our DFT code and BoltzTraP2 26.3.1", "known_error": "We have no test with 4f electrons in the core, and in our tests against HSE06 with spin–orbit coupling, r²SCAN's mean masses were 8% off for the electrons of 12 semiconductors and 13% off for the holes of nine, which were mostly too light."}, "notes": ["A carrier's mass is the harmonic mean over directions.", "The distance to the next band is the least at one k-point, among the states within 0.1 eV of the edge.", "Spin–orbit coupling on its heavy atoms can change the masses markedly.", "Real 4f levels, which are left out, can lie within the gap, and then take the place of a band edge.", "Coordinates of k are in the reciprocal axes of the conventional cell.", "The remaining notes are on the crystal's structure and ground state.", "Ho is calculated as trivalent, with its 4f electrons held in the core, so their moment and levels are left out. Its PAW file is pslibrary's, regenerated with an added f projector that was set by agreement with VASP.", "r²SCAN+rVV10 puts Cu's and Ag's filled d levels too high, so such a compound's gap is typically 0.6 to 1.1 eV too narrow, and can close.", "With spin–orbit coupling a gap in r²SCAN+rVV10 is usually too narrow, so it needn't be nearer the real one than the gap without.", "The ground state's values with spin–orbit coupling are our DFT code's without it, plus the changes that VASP finds in r²SCAN, since our DFT code can't add it with our PAW files that hold 4f electrons in the core."], "caution": "The crystal's structure or ground state is in some doubt; see the notes after the results.", "structure": {"cell": {"a": 4.509, "b": 16.222, "c": 18.434}, "sites": [["Cs", "4c", 0, 0.0563, 0.25], ["Ag", "4c", 0, 0.3405, 0.25], ["Ag", "8f", 0, 0.4186, 0.5345], ["Ho", "8f", 0, 0.193, 0.5945], ["Te", "4c", 0, 0.7429, 0.25], ["Te", "8f", 0, 0.177, 0.0711], ["Te", "8f", 0, 0.4345, 0.119]], "relaxed_in": "r²SCAN+rVV10", "starting_structure": "a measured one from the Crystallography Open Database"}, "values": {"electron_mass_mₑ": 0.56, "electron_masses_by_direction_mₑ": {"along a": 0.23, "along c": 1.6, "along b": 2.3}, "electron_density_of_states_mass_mₑ": 0.81, "effective_density_of_conduction_states_at_300_K_per_cm3": 1.8e+19, "conduction_bottom_at": "zone-boundary point k = (0, 1, 0)", "distance_to_the_next_conduction_band_eV": 0.0, "hole_mass_mₑ": 0.38, "hole_masses_by_direction_mₑ": {"along a": 0.18, "along c": 0.61, "along b": 1.4}, "hole_density_of_states_mass_mₑ": 0.49, "effective_density_of_valence_states_at_300_K_per_cm3": 8.6e+18, "valence_top_at": "Γ", "distance_to_the_next_valence_band_eV": 0.08}, "ground_state": {"method": "r²SCAN+rVV10", "program": "our DFT code", "energy_above_hull_meV_per_atom": 0, "magnetic_order_without_4f_moments": "none"}, "notes_on_the_results": {"notes": ["The remaining notes are on the crystal's structure and ground state.", "The ground state's band edges weren't searched for again with spin–orbit coupling, so its gap with that may be too wide."]}, "run_times": {"this_property": ["Our DFT code, r²SCAN+rVV10 single point with band energies, 6 runs (22 atoms, 20 k-points): from 18 s (bands at 28 k-points) to 91 s (bands at 320 k-points) on 16 vCPUs (AMD EPYC), summing to 6.9 min.", "BoltzTraP2, band interpolation and Boltzmann transport (22 atoms, 9 bands, 643 irreducible k-points): 10 s on 4 vCPUs (AMD EPYC).", "Together these used 1.8 vCPU-hours."]}}